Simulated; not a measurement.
{"formula": "K2CdBe2S4", "space_group": "C2/m", "property": "orbital make-up of the electronic states", "method": {"name": "r²SCAN, with Löwdin's projections of the states", "program": "our DFT code", "known_error": "In our tests on 61 crystals, our DFT code and VASP agreed within 0.05 eV on a centre and 1 point on a share nine times in ten, but another choice of orbitals often changes a share by 10 to 60% of itself, and typically moves a centre by 0.1 eV, or by 0.3 for an early metal's d and 0.7 for a metal's p."}, "notes": ["Our DFT code projects the states on free atoms' orbitals, made orthogonal by Löwdin's method, and our own script averages over energy, so counts and shares are approximate.", "A shell's centre is the mean energy of the middle 80% of its filled states, over all its element's atoms, and its marks are the means around their 10% and 90% points. Its count includes its share of the bonds, so a formally empty shell has one too.", "In our tests against measurement (in arXiv:1505.05245 and arXiv:2007.11150), r²SCAN put the d states of Zn and Cd 1.6 to 3.2 eV too high.", "Energies are from the valence-band top, and states are counted down to −17 eV. A shell may have gaps between its marks, so its centre is a mean and needn't be a level. Weight in a distant band can pull a mark far out, and the centre too.", "The shares of the highest filled and the lowest empty state are means over any states that are degenerate with them. Those within 0.3 eV can differ, since a flatter band nearby can outweigh that state.", "The remaining notes are on the crystal's structure and ground state.", "The gap in r²SCAN is typically 20 to 30% too narrow, by our tests."], "caution": "Some of these results are doubtful; see the notes after them.", "values": {"filled_shells": {"K 3p": {"electrons_per_atom": 6.0, "centre_eV": -14.0, "lower_mark_eV": -14.2, "upper_mark_eV": -13.7}, "Cd 4d": {"electrons_per_atom": 10.0, "centre_eV": -8.08, "lower_mark_eV": -8.2, "upper_mark_eV": -7.7}, "S 3p": {"electrons_per_atom": 4.9, "centre_eV": -2.63, "lower_mark_eV": -4.8, "upper_mark_eV": -0.9}}, "shares_within_0.3_eV_of_the_valence_band_top_percent": {"S 3p": 93, "Cd 4d": 4, "the rest": 3}, "shares_within_0.3_eV_of_the_conduction_band_bottom_percent": {"S 3p": 17, "the rest": 83}, "shares_of_the_highest_filled_state_percent": {"S 3p": 94, "Cd 4d": 4, "the rest": 1}, "shares_of_the_lowest_empty_state_percent": {"S 3p": 15, "the rest": 84}}, "structure": {"cell": {"a": 14.886, "b": 3.683, "c": 7.315, "beta": 110.31}, "sites": [["K", "4i", 0.1246, 0, 0.5272], ["Cd", "2a", 0, 0, 0], ["Be", "4i", 0.322, 0, 0.0218], ["S", "4i", 0.2137, 0, 0.1581], ["S", "4i", 0.4622, 0, 0.2164]], "relaxed_in": "r²SCAN", "starting_structure": "a calculated one from the Alexandria database"}, "ground_state": {"method": "r²SCAN", "program": "our DFT code", "energy_above_hull_meV_per_atom": 45, "magnetic_order": "none"}, "notes_on_the_results": {"notes": ["The highest energy at which K 3p holds most of the states is −13.78 eV, and the next band begins 0.05 eV above that.", "The rest of the states lies in shells that aren't named, such as most elements' outer s, or in no orbital, as between the atoms. At the conduction-band bottom it is so large that the named shells are a poor description. Most metals' empty p shells aren't projected on, so their neighbours' counts and shares take in part of that weight."]}, "run_times": {"this_property": ["Our DFT code, r²SCAN single point with density of states (9 atoms, 196 k-points, 2,048-point k-mesh for the density of states): 34 s on 16 vCPUs (Intel Xeon)."]}}